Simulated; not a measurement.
{"material": "amorphous Ta₅₁Si₂₆Ti₂₃ oxide", "nominal_atomic_percent": {"O": 69.28, "Si": 7.99, "Ta": 15.67, "Ti": 7.07}, "how_its_cells_were_made": "The learned potential PET-MAD-S 1.6 cooled 6 melts of about 102 atoms (starting temperature 4000 to 4500 K) at 88 to 99 K/ps, with its pressure corrected to DFT's, to 45% of their starting temperature, and then to 300 K in a few ps. VASP, in r²SCAN+rVV10 without spin, then relaxed each glass's atoms and volume at 0 K. Springs kept the hot anions from pairing. So fast a quench leaves more disorder than a real glass has, and the composition may really crystallise or unmix.", "cell": "Number 6 of 6. One cell's values scatter about the glass's.", "atoms_in_the_cell": {"O": 72, "Si": 8, "Ta": 16, "Ti": 8}, "structure": {"method": "A learned potential's quench, last relaxed in r²SCAN+rVV10 by our DFT code.", "cubic_cell_side_angstrom": 11.307, "positions_angstrom": {"O": [[7.05, 10.68, 3.04], [7.09, 7.76, 5.32], [7.8, 1.76, 2.08], [7.49, 0.25, 7.9], [6.5, 5.89, 3.35], [8.63, 6.85, 2.13], [1.8, 8.39, 4.43], [2.07, 10.54, 8.44], [11.29, 8.99, 9.55], [9.28, 9.15, 3.6], [2.34, 7.43, 7.11], [4.34, 2.47, 1.67], [9.58, 11.12, 10.18], [9.67, 11.06, 2.0], [2.51, 9.18, 11.18], [7.09, 5.17, 6.2], [3.91, 7.23, 0.79], [6.21, 6.61, 8.15], [2.18, 3.38, 3.57], [7.04, 2.47, 4.83], [10.27, 2.02, 7.78], [6.98, 10.71, 0.54], [10.92, 4.43, 7.29], [3.83, 6.09, 3.06], [10.43, 5.3, 10.15], [8.29, 4.14, 3.39], [9.35, 6.61, 7.47], [3.36, 1.62, 8.12], [5.11, 8.71, 7.19], [2.34, 0.92, 4.39], [5.26, 0.91, 3.44], [11.0, 8.61, 1.37], [4.39, 11.04, 1.19], [3.35, 4.28, 0.37], [6.43, 8.06, 0.9], [7.83, 8.85, 7.72], [0.97, 3.8, 0.83], [3.97, 9.93, 5.0], [0.76, 2.54, 5.77], [8.34, 2.07, 9.77], [8.64, 0.47, 4.46], [4.72, 10.9, 8.73], [0.46, 10.95, 0.41], [10.27, 10.74, 7.67], [5.57, 4.16, 9.83], [10.17, 2.05, 0.46], [1.14, 10.43, 5.92], [8.3, 4.23, 0.57], [11.0, 6.07, 1.71], [3.29, 2.89, 5.91], [3.73, 7.52, 9.49], [8.01, 4.5, 8.53], [6.25, 2.07, 0.22], [1.66, 6.67, 10.89], [11.31, 8.15, 6.73], [10.56, 2.01, 3.14], [2.91, 0.6, 10.51], [1.73, 1.38, 1.57], [6.48, 9.29, 9.8], [4.83, 4.47, 4.76], [4.24, 5.23, 7.7], [5.08, 0.97, 6.12], [10.89, 6.83, 4.3], [5.57, 3.05, 7.38], [6.5, 10.23, 5.79], [5.28, 8.42, 3.32], [9.56, 3.03, 5.49], [8.72, 8.82, 11.18], [4.46, 6.98, 5.54], [2.14, 10.25, 2.57], [5.97, 5.2, 1.14], [2.27, 5.62, 5.15]], "Si": [[8.69, 10.63, 3.24], [2.96, 7.65, 10.89], [4.3, 2.15, 6.91], [3.81, 5.75, 4.64], [2.12, 2.41, 4.93], [10.76, 2.99, 6.57], [7.14, 9.18, 11.28], [3.24, 0.24, 8.97]], "Ta": [[10.48, 9.62, 11.04], [6.43, 0.61, 4.84], [0.53, 9.76, 7.55], [4.07, 7.06, 7.68], [5.14, 3.78, 0.26], [5.24, 7.04, 2.1], [10.18, 7.66, 2.76], [2.48, 10.81, 0.8], [8.31, 2.43, 0.31], [0.39, 5.44, 0.18], [1.12, 7.15, 5.5], [5.98, 0.59, 1.65], [9.15, 0.73, 8.61], [7.61, 7.17, 6.98], [6.28, 10.02, 8.06], [2.52, 3.05, 1.77]], "Ti": [[7.77, 5.28, 2.1], [6.09, 4.61, 8.1], [11.0, 1.03, 1.65], [5.41, 8.73, 5.14], [8.96, 2.37, 3.95], [2.35, 10.38, 4.46], [6.63, 4.4, 4.7], [9.65, 5.13, 8.44]]}}, "density": {"method": "The volume that VASP's r²SCAN+rVV10 gave after the learned potential's quench.", "known_error": "It was 4% from the measured density (root mean square) in 45 oxide glasses and dense films.", "g_per_cm3": 5.35}, "thermal_conductivity": {"method": "Calculated by the harmonic theory of Allen and Feldman, in r²SCAN+rVV10 without spin, by our plane-wave PAW DFT code. That relaxed the cell's atoms again at its volume, to 0.003 eV/Å, and found its force constants by perturbation theory, at 500 eV and Γ. They were interpolated to 4×4×4 wavevectors, with the long-ranged forces of the Born charges. A mode's diffusivity sums its couplings to the others by the heat flux, and we gave that sum's delta function a Gaussian's standard deviation of 1.2 meV, which is four spacings of the lower half of the modes. The modes have Bose–Einstein statistics, and the structure is frozen at every temperature. Anharmonicity, the long free paths of sound waves, any electrons' heat and a film's interfaces are left out.", "known_error": "It usually reads low, and it failed its check on films. For about 55 bulk oxide glasses at room temperature, it gave a median 0.8 of the measured value, and 0.65 to 1.1 for eight in ten. About a quarter of those were measured as diffusivities, which we multiplied by our own heat capacities. For 19 oxide and nitride films the median was 0.8 too, but that range was 0.5 to 1.6, and it predicted the changes between one laboratory's films no better than assuming none. In–Zn and In–Ga–Zn oxides read 0.45 to 0.75, and no oxide of Hf or Zr could be checked. Other temperatures are nearly unchecked, and the cold values can be much lower still, as Si₃N₄'s was at 100 K.", "cautions": ["Some of these results are doubtful; see the notes after them."], "at_300_k_w_per_m_k": 0.708, "along_x_y_and_z_at_300_k_w_per_m_k": [0.705, 0.669, 0.75], "by_temperature_w_per_m_k": {"100 K": 0.378, "150 K": 0.502, "200 K": 0.591, "250 K": 0.657, "300 K": 0.708, "400 K": 0.778, "500 K": 0.822, "600 K": 0.85}, "notes_on_the_results": {"cautions": ["In this cell, some interpolated modes away from Γ are imaginary, and are left out."]}}, "dielectric_response": {"method": "Perturbation theory in r²SCAN+rVV10 by our DFT code, on a shifted 2×2×2 mesh, with the ions' part from the harmonic modes at Γ. One soft mode can dominate that part in a cell.", "known_error": "These weren't themselves checked against measurements. In 356 oxide cells both constants were a median 2% above those of a method in VASP, whose static constant erred by about 25% against measured oxides. That one was 1.6 to 1.8 times too high for five of nine films with much La or Zr, and only 0.4 to 0.6 of the four highest measured constants, those of Nb₂O₅, SrTa₂O₆, LaLuO₃ and a bismuth borate.", "electronic_dielectric_constant": 3.78, "static_dielectric_constant": 13.1, "mean_born_charges_e": {"O": -2.28, "Si": 4.1, "Ta": 5.77, "Ti": 4.84}}, "run_times": ["r²SCAN+rVV10 relaxation, perturbation theory with a field and Allen–Feldman sums in our DFT code (104 atoms): 618 s on 16 vCPUs (AMD EPYC)."]}